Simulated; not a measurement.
{"formula": "KLiCuF6", "space_group": "C2/m", "property": "effective masses", "method": {"name": "r²SCAN without spin–orbit coupling or phonons, as the bare bands' conductivity masses, averaged over each edge's carriers at 300 K", "program": "The DFT code and BoltzTraP2 26.3.1"}, "notes": ["A carrier's mass is the harmonic mean over directions.", "The distance to the next band is the least at one k-point, among the states within 0.1 eV of the edge.", "The moments are held in their order, which a real crystal may have lost at 300 K. Another order, even of nearly the same energy, can halve or double a heavy mass.", "Values are capped at 50 mₑ. A heavier mass is only rough, and the interpolation's noise can make it far too light.", "The remaining notes are on the crystal's structure and ground state.", "r²SCAN can choose the wrong magnetic order, or give one to a crystal that really has none."], "caution": "Some of these results are doubtful; see the notes after them.", "structure": {"cell": {"a": 11.692, "b": 7.242, "c": 6.646, "beta": 124.21}, "sites": [["K", "4i", 0.3519, 0, 0.6216], ["Li", "2a", 0, 0, 0], ["Li", "2c", 0, 0, 0.5], ["Cu", "4e", 0.25, 0.25, 0], ["F", "4i", 0.0807, 0, 0.3235], ["F", "4i", 0.2302, 0, 0.0736], ["F", "8j", 0.0926, 0.3018, 0.9687], ["F", "8j", 0.1583, 0.2001, 0.6816]], "relaxed_in": "r²SCAN", "starting_structure": "a calculated one from the Alexandria database"}, "values": {"electron_mass_mₑ": 3.4, "electron_masses_by_direction_mₑ": {"along a": 1.2, "normal to the ab plane": 38, "along b": "over 50"}, "electron_density_of_states_mass_mₑ": 9.8, "effective_density_of_conduction_states_at_300_K_per_cm3": 7.7e+20, "distance_to_the_next_conduction_band_of_its_spin_eV": 0.11, "hole_mass_mₑ": 31, "hole_masses_by_direction_mₑ": {"along b": 16, "at 7° from the normal to the ab plane": 38, "at 7° from a": "over 50"}, "hole_density_of_states_mass_mₑ": 20, "effective_density_of_valence_states_at_300_K_per_cm3": 2.3e+21, "distance_to_the_next_valence_band_of_its_spin_eV": 0.0}, "ground_state": {"method": "r²SCAN", "program": "dft", "energy_above_hull_meV_per_atom": 59, "magnetic_order": "antiferromagnetic"}, "notes_on_the_results": {"notes": ["Electrons: 1.17 mₑ along a, 37.5 normal to the ab plane and 66 along b, with a harmonic mean of 3.35. Their density-of-states mass, with all bands and valleys, is 9.81 mₑ. At the edge's own wavevector, the next band of its spin lies 0.39 eV higher. Among the states within 0.1 eV of the edge, that vertical distance falls to about 0.11 eV.", "Holes: 15.5 mₑ along b, 37.8 at 7° from the normal to the ab plane and 160 at 7° from a, with a harmonic mean of 30.8. Their density-of-states mass, with all bands and valleys, is 20.3 mₑ. At the edge's own wavevector, the next band of its spin lies 0.03 eV lower. Among the states within 0.1 eV of the edge, that vertical distance falls to zero.", "The gap of these bands, 0.51 eV, is well under HSE06's, 0.92, but HSE06 can overstate the gaps of such compounds, so either may be the nearer.", "The real crystal may be a metal, without these band edges.", "The magnetic cell is twice as large as the crystal's primitive cell. That folds the bands, so the next band can be the same one, brought from another wavevector.", "The remaining notes are on the crystal's structure and ground state.", "The crystal's relaxation began in space group Imma with 18 atoms in the primitive cell, and didn't keep that symmetry.", "Without a U, the gap in r²SCAN of a compound with moments on an open d shell can be several times too narrow."], "on_the_method": {"known_error": "We have no test on magnets or on bands as narrow as its electrons' and holes', whose masses depend strongly on the functional, and whose real carriers often hop as small polarons."}}, "run_times": {"this_property": ["r²SCAN single point with band energies, 7 runs (36 atoms, 96 k-points, spin-polarised): from 76 s (bands at 160 k-points) to 3.1 min (bands at 263 k-points) on 16 vCPUs (Intel Xeon), summing to 15 min.", "r²SCAN single point with band energies (36 atoms, 96 k-points, bands at 2 k-points, spin-polarised): 1.8 min on 4 vCPUs (Intel Xeon).", "BoltzTraP2, band interpolation and Boltzmann transport (36 atoms, 30 bands, 542 irreducible k-points): 11 s on 4 vCPUs (AMD EPYC).", "Together these used 4.1 vCPU-hours."]}}